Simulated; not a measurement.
{"formula": "Mn4GaGeC2", "space_group": "P-6m2", "property": "optical response and colour of a metal", "method": {"name": "r²SCAN", "program": "dft", "known_error": "In our tests on 21 metals, its reflectance near 633 nm missed the measured one by 4 percentage points in the median, but by 19 to 28 in copper, TiN and AuAl₂, and in an earlier test by 38 in VN."}, "notes": ["The spectrum is that of independent particles, without local fields or spin–orbit coupling. The free electrons' damping isn't calculated, but taken as 0.1 eV. The transitions between bands are smeared by 0.1 eV, and their lifetimes, which would smooth peaks and dips, are left out.", "A reflectance is a flat surface's at normal incidence, and the colour is that of its mirror reflection in daylight. They and ε are means over polarisations. The film is free-standing and has that mean ε, and the sunlight is AM1.5G. The sphere is far smaller than the wavelength, and a value for a range is a mean over photon energy.", "These are the figures of the magnetic order that is given, and can change much with that order. The plasma energy and colour can be far off if the moments are false. Its magnetic order, with its orbitals, has less symmetry than the structure, and so adds to any difference between polarisations. Domains, or warmth, would average that part out.", "The lowest plasmon is taken as the first energy at which ε₁ rises through zero with an ε₂ under 2, or under 5 if that zero is sharp. The strongest peak of energy loss can lie far higher. Over 8 eV ε₁ often grazes zero, so the plasmon can be many eV wide, and another zero could have counted. Its energy hasn't been tested against measurement.", "The remaining notes are on the crystal's structure and ground state.", "r²SCAN can give a metal moments that are too large, or that the real one lacks, and can choose the wrong order."], "caution": "The crystal's structure or ground state is in some doubt; see the notes after the results.", "values": {"unscreened_plasma_energy_of_free_electrons_eV": 2.9, "least_unscreened_plasma_energy_over_polarisations_eV": 2.2, "polarisation_of_plasmon_and_onset": "across c", "lowest_plasmon_eV": 14.06, "interband_onset_eV": null, "reflectance_percent": {"450 nm": 47, "550 nm": 53, "633 nm": 53, "650 nm": 52}, "permittivity_at_633_nm": {"ε1": 8.3, "ε2": 24}, "interband_ε2": {"0.5 eV": 44, "0.75 eV": 36, "1 eV": 31, "1.25 eV": 26, "1.5 eV": 27, "2 eV": 25, "3 eV": 15, "5 eV": 14}, "colour_CIELAB": {"L*": 78, "a*": -2, "b*": 5, "C*": 6}, "sunlight_absorbed_by_an_opaque_piece_percent": 46, "daylight_through_a_10_nm_film_percent": 19, "width_of_hyperbolic_range_eV": 0.0, "absorption_of_a_small_sphere_in_water_um2_per_um3": {"400 to 700 nm": 12, "700 to 1350 nm": 4.1}, "mean_interband_ε2_from_800_to_2500_nm": 33}, "structure": {"cell": {"a": 2.948, "c": 12.013}, "sites": [["Mn", "2g", 0, 0, 0.342], ["Mn", "2h", "1/3", "2/3", 0.1704], ["Ga", "1a", 0, 0, 0], ["Ge", "1d", "1/3", "2/3", 0.5], ["C", "2i", "2/3", "1/3", 0.2526]], "relaxed_in": "r²SCAN", "starting_structure": "a calculated one from the Open Quantum Materials Database"}, "ground_state": {"method": "r²SCAN", "program": "dft", "energy_above_hull_meV_per_atom": 54, "magnetic_order": "ferrimagnetic", "kind_of_order_is_decided_in_this_method": false}, "notes_on_the_results": {"notes": ["The free electrons' plasma energy is 2.90 eV (3.2 across c and 2.2 along c). The plasmon is given for light polarised across c, where the crystal conducts best. That polarisation's ε₁ first rises through zero at 0.43 eV, but with an ε₂ of 47 that is too damped to count as a plasmon. The lowest zero that is sharp, or has little loss, is the plasmon at 14.06 eV.", "Up to 8 eV, the mean ε₂ of the transitions between bands has a local peak of 46 at 0.6 eV. For light polarised across c, the ε₂ of the transitions between bands is already over 1 at 0.3 eV, the lowest energy that is looked at, so no onset is given. A clear window, in which it stays under 1 just above the plasmon, is looked for only where the plasmon lies under 5 eV.", "At 633 nm, depending on the polarisation, it reflects 54% across c and 51% along c, a contrast of 3 points.", "The absorption of a small sphere of it in water has no strong, clear peak between 0.5 and 5 eV, but rises to 36 μm² per μm³ by 5 eV. The sphere's plasmon needs ε₁ near −3.5 and a small ε₂.", "From 0.3 eV, the lowest energy that is looked at, to 0.42 eV, ε₁ is negative for one polarisation and positive for another, and that is the widest of several such stretches. But to count as hyperbolic it has to be larger in size than ε₂ in both, and no such range is 0.05 eV wide. Within that stretch it comes nearest at 0.34 eV, where ε is −26 + 54i across c and 21 + 36i along c.", "The remaining notes are on the crystal's structure and ground state.", "The magnetic order is undecided, since the lowest states are too close to rank with confidence.", "In its magnetic order, a distortion shifts atoms by up to 0.03 Å, which is averaged out in the structure that is given."]}, "run_times": {"this_property": ["r²SCAN single point with independent-particle optics (8 atoms, 1,156 k-points, 102 bands, k·p interpolation between the k-points, spin-polarised): 64 s on 16 vCPUs (AMD EPYC)."]}}